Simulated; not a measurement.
{"formula": "Ba5AgZn2", "space_group": "I4/mcm", "property": "orbital make-up of the electronic states", "method": {"name": "r²SCAN, with Löwdin's projections of the states", "program": "our DFT code", "known_error": "In our tests on 61 crystals, our DFT code and VASP agreed within 0.05 eV on a centre and 1 point on a share nine times in ten, but another choice of orbitals often changes a share by 10 to 60% of itself, and typically moves a centre by 0.1 eV, or by 0.3 for an early metal's d and 0.7 for a metal's p."}, "notes": ["Our DFT code projects the states on free atoms' orbitals, made orthogonal by Löwdin's method, and our own script averages over energy, so counts and shares are approximate.", "A shell's centre is the mean energy of the middle 80% of its filled states, over all its element's atoms, and its marks are the means around their 10% and 90% points. Its count includes its share of the bonds, so a formally empty shell has one too.", "In our tests against measurement (in arXiv:1505.05245 and arXiv:2007.11150), r²SCAN put the d states of Zn and Cd 1.6 to 3.2 eV too high.", "Energies are from the Fermi level, and states are counted down to −12 eV, or −17 for Ba 5p and Zn 3d. A shell may have gaps between its marks, so its centre is a mean and needn't be a level. Weight in a distant band can pull a mark far out, and the centre too.", "Densities of states are of both spins, and are converged to about 5%, except beside narrow peaks and in dips. Those at the Fermi level are averaged over about 0.1 eV, so beside a steep edge they take in its tail.", "The rest of the states lies in shells that aren't named, such as most elements' outer s, or in no orbital, as between the atoms. Most metals' empty p shells aren't projected on, so their neighbours' counts and shares take in part of that weight.", "The empty d shell of Ba is projected on for the shares, and not for the counts.", "The d shell of Ba is wide enough to take in part of the neighbours' states, so its weight at the Fermi level can be too high.", "These states are calculated without spin–orbit coupling, which would split Ba 5p."], "caution": "The crystal's structure or ground state is in some doubt; see the notes after the results.", "structure": {"cell": {"a": 8.372, "c": 18.606}, "sites": [["Ba", "4c", 0, 0, 0], ["Ba", "16l", 0.1811, 0.6811, 0.1466], ["Ag", "4a", 0, 0, 0.25], ["Zn", "8h", 0.3962, 0.8962, 0]], "relaxed_in": "r²SCAN", "starting_structure": "a calculated one from the Alexandria database"}, "values": {"filled_shells": {"Ba 5p": {"electrons_per_atom": 6.0, "centre_eV": -14.57, "lower_mark_eV": -14.8, "upper_mark_eV": -14.3}, "Ag 4d": {"electrons_per_atom": 9.9, "centre_eV": -4.78, "lower_mark_eV": -4.9, "upper_mark_eV": -4.7}, "Zn 3d": {"electrons_per_atom": 10.0, "centre_eV": -7.27, "lower_mark_eV": -7.6, "upper_mark_eV": -7.0}}, "states_at_the_fermi_level_per_eV_per_atom": 0.93, "mean_states_per_eV_per_atom_in_ranges_from_the_fermi_level": {"−1.5 to 0 eV": 0.74, "−0.3 to 0 eV": 0.77, "0 to 0.3 eV": 1.34, "0 to 1.5 eV": 1.34}, "shares_at_the_fermi_level_percent": {"Ba 5d": 72, "the rest": 27}, "states_at_the_fermi_level_per_eV_per_atom_of_its_element": {"Ba 5d": 1.08, "Ag 4d": 0.031, "Zn 3d": 0.007}}, "ground_state": {"method": "r²SCAN", "program": "our DFT code", "energy_above_hull_meV_per_atom": 42, "magnetic_order": "ferromagnetic", "kind_of_order_is_decided_in_this_method": false}, "notes_on_the_results": {"notes": ["Within 1.5 eV of the Fermi level the density of states, per eV and atom and averaged over about 0.1 eV, is highest (1.92) at +0.35 eV. It stays above half of that from +0.03 to +0.53 eV. Within 1.5 eV of the Fermi level it is lowest (0.45) at the lower end of that range.", "The remaining notes are on the crystal's structure and ground state.", "The magnetic order is undecided, since a rougher run with opposed spins, which are slight within the atomic spheres, ended near or below parallel spins and wasn't followed up. DFT often gives a metal weak moments that the real one lacks, so this one's may not be real."]}, "run_times": {"this_property": ["Our DFT code, r²SCAN single point with density of states, 2 runs (16 atoms, 5×5×5 k-mesh, 9×9×9 k-mesh for the density of states, spin-polarised): 69 s to 3.9 min each on 16 vCPUs.", "Of these, the runs added for the analysis of the shells (methods run: r²SCAN) used 62 vCPU-minutes.", "Of these, the runs added for the analysis of the Fermi level (methods run: r²SCAN) used 18 vCPU-minutes.", "A calculation may also rest on runs that weren't added for it."]}}